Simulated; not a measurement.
{"material": "amorphous SiO₂/largely crystalline HfO₂ with an oxide layer of 75% Ta and 25% Cs", "family": "dipole layers between amorphous silica and largely crystalline hafnia", "design": {"dopant": "Ta", "codopant": "Cs", "share": 25}, "added_cations_1e14_per_cm2": {"Cs": 1.81, "Ta": 5.44}, "method": "Learned potentials made this structure. NEP89 quenched the two films, and PET-MAD relaxed them, and then, with every mass set to 25 u, melted the middle of the stack at 5000 K, held it at 3200 K for 4.5 ps, cooled it to 1400 K in 9 ps and then to 100 K, and relaxed it. r²SCAN at 500 eV (PAW, Γ point, dipole correction) then relaxed it for up to 12 steps, towards 0.12 eV/Å. Atoms tagged 0 stayed where the potentials put them, and those tagged 2 moved as one body. The undoped stacks' and crystalline oxides' values were calculated beforehand in the DFT code, with the same PAW files. A threshold shift is the vacuum step of a blank, which is the same stack with a layer of HfO₂, less this stack's.", "check_against_measurements": "This method missed its check: for six elements, differences between mean shifts were 0.32 V off, where 0.25 was allowed and predicting no change gives 0.44. That supports a large change's direction, and not its size. The other quantities are unchecked. No measured shift was compared for Cs.", "limits": "There is no silicon channel, gate metal or fixed charge, and the layer was put at the interface by hand. The potentials have no explicit long-range electrostatics. PET-MAD's energies favour large dipoles more than r²SCAN's do, so it probably exaggerates differences between layers. The slab's free faces can set its gap. The melt's height is fixed by an assumed volume for each oxide, which the added thickness mostly repeats.", "note": "This is one small glass. Its step scatters from glass to glass by 0.6 to 1.2 V, depending on the layer, so only the mean of many is a prediction. A state's shares are as the DFT code divides it among the atoms, and another division would give other shares.", "zero_of_the_shifts": "The blank only adds HfO₂ to HfO₂, which should shift nothing, yet its vacuum step lies 0.26 ± 0.05 V from that of the stack with no layer, for an unknown cause. So the zero of these shifts is unsure by about that much, and those from the blank were mostly more negative than the measured ones.", "threshold_shift_of_all_cells_V": {"mean": -0.837, "standard_error": 0.093, "cells": 128, "mean_from_the_stack_with_no_layer": -0.572}, "r2SCAN": {"vacuum_step_hafnia_less_silica_eV": -1.592, "slab_gap_eV": 3.461, "highest_filled_state_shares": {"Si": 0.0, "O": 0.95, "Hf": 0.02, "Ta": 0.02, "Cs": 0.01}, "lowest_empty_state_shares": {"Si": 0.0, "O": 0.39, "Hf": 0.38, "Ta": 0.23, "Cs": 0.0}, "threshold_shift_V": -0.186, "largest_force_left_eV_per_angstrom": 0.115, "dopants": {"Cs": {"effective_coordination_number": 5.0, "oxygen_bond_angstrom": 3.153, "share_of_its_oxygens_on_Si": 0.36, "share_of_its_oxygens_on_Hf": 0.36}, "Ta": {"effective_coordination_number": 4.74, "oxygen_bond_angstrom": 1.923, "share_of_its_oxygens_on_Si": 0.08, "share_of_its_oxygens_on_Hf": 0.69}}, "Si_O_Si_bridges": 47, "oxygens_on_one_Si": 2, "O_O_bonds": 0}, "structure_from_the_learned_potentials": {"cell_angstrom": [10.5, 10.5, 30.0], "elements": "Si O O Si O O O O O O O O O O Si O O O O Si O Si O Si O O O Si O O Si O Si Si O O O O O Si O O Si Si Si Si Si O O O O O O Si Si O O O Si Si Si Si O O O O O O Si Si O O O O O Hf O O Hf Hf O O O Hf Hf O Hf O Hf O O Hf O O O O O O O O O O Hf Hf O Hf O Hf Hf Hf O O Hf O O O O O O O O Hf O O O O O O Hf O O Hf O Hf Hf O Hf O Hf Hf Hf O O O Ta O O O Ta O O O Ta O Cs Ta Ta O O Cs O O O O O Ta O O", "tags": "011000001100101101111111010100100110011011101011111001101100001100000110122221121212221222111222221221211121111121112211121121211222111122212122111111111111111111111111", "positions_angstrom": [[5.218, 5.362, 7.97], [1.377, 6.207, 11.531], [8.073, 3.9, 9.298], [4.324, 3.213, 6.081], [1.137, 1.319, 5.897], [6.629, 0.207, 6.099], [0.399, 10.289, 8.051], [4.559, 6.758, 7.411], [2.546, 4.574, 9.762], [2.531, 1.302, 12.658], [2.836, 3.386, 5.439], [2.194, 7.564, 6.627], [0.876, 8.136, 9.857], [7.838, 1.337, 8.217], [1.586, 3.339, 9.288], [9.583, 6.117, 10.047], [4.456, 1.588, 6.21], [9.123, 9.324, 9.819], [6.523, 6.49, 11.413], [9.215, 1.578, 11.988], [5.418, 5.202, 9.536], [4.465, 9.753, 9.444], [3.778, 0.251, 10.501], [6.282, 2.313, 11.873], [0.028, 6.51, 5.478], [9.458, 10.49, 12.27], [10.154, 7.907, 7.632], [0.194, 7.028, 10.845], [5.563, 3.87, 5.205], [4.366, 4.037, 7.504], [1.59, 2.41, 11.993], [4.326, 9.26, 6.258], [7.028, 4.199, 5.907], [9.395, 4.83, 9.07], [9.847, 7.882, 11.942], [3.38, 8.829, 8.623], [7.637, 2.713, 6.115], [3.498, 9.447, 12.747], [5.164, 1.291, 12.443], [1.472, 2.885, 6.176], [4.001, 5.715, 11.635], [7.458, 8.977, 11.817], [6.138, 8.065, 11.653], [0.607, 7.782, 6.309], [2.544, 5.116, 11.31], [0.201, 0.11, 6.43], [8.989, 9.174, 11.446], [5.907, 3.912, 11.934], [0.04, 2.343, 12.502], [7.76, 2.07, 12.606], [5.373, 8.707, 10.347], [1.792, 2.91, 7.767], [9.182, 0.542, 6.118], [5.485, 5.278, 11.14], [7.879, 2.285, 9.496], [9.522, 5.233, 7.528], [6.497, 2.023, 10.292], [1.693, 2.151, 10.375], [10.381, 8.952, 8.864], [7.81, 1.194, 6.615], [5.103, 0.162, 6.651], [3.623, 8.076, 7.198], [0.088, 3.857, 9.46], [9.106, 1.749, 10.393], [5.194, 0.178, 8.259], [0.514, 9.245, 5.594], [6.644, 5.122, 7.202], [0.252, 3.848, 5.702], [9.777, 5.136, 5.941], [3.776, 0.406, 12.13], [2.205, 3.875, 12.27], [8.309, 4.967, 5.219], [10.167, 6.857, 18.033], [5.424, 8.488, 22.97], [5.425, 5.769, 22.786], [1.927, 7.024, 24.368], [1.926, 5.77, 22.786], [9.516, 2.79, 15.358], [8.888, 8.213, 20.718], [5.422, 1.768, 24.359], [6.991, 4.186, 21.183], [3.672, 0.475, 24.724], [5.342, 3.69, 19.034], [7.173, 9.606, 23.256], [0.174, 4.361, 23.274], [1.921, 3.244, 22.977], [3.711, 10.42, 19.707], [7.17, 2.916, 24.793], [8.921, 1.768, 24.362], [8.924, 3.247, 22.981], [0.044, 1.681, 17.736], [4.481, 7.951, 17.72], [1.725, 1.316, 15.644], [7.173, 8.17, 24.79], [1.917, 0.52, 22.773], [8.928, 5.775, 22.792], [8.92, 0.522, 22.773], [1.926, 8.49, 22.97], [0.191, 9.259, 21.187], [0.172, 2.915, 24.795], [5.422, 0.518, 22.772], [3.301, 6.655, 14.403], [3.674, 4.358, 23.266], [1.6, 2.199, 20.889], [0.697, 6.782, 15.557], [5.919, 5.835, 20.696], [3.675, 8.172, 24.788], [1.626, 7.816, 20.735], [0.13, 5.221, 19.122], [2.271, 5.515, 15.732], [10.2, 1.471, 20.409], [3.597, 1.682, 21.134], [5.425, 7.022, 24.369], [5.2, 7.991, 15.938], [1.402, 8.704, 18.979], [5.24, 1.149, 19.38], [7.17, 0.474, 24.729], [3.677, 5.727, 24.741], [1.914, 0.707, 19.517], [8.986, 4.123, 19.176], [2.148, 6.017, 19.688], [3.675, 9.607, 23.252], [7.314, 9.469, 21.202], [7.278, 1.706, 20.608], [7.175, 5.727, 24.746], [7.46, 6.874, 20.337], [8.925, 8.493, 22.978], [5.524, 9.136, 19.036], [8.892, 2.957, 20.705], [5.424, 3.243, 22.974], [0.182, 5.728, 24.749], [1.92, 1.768, 24.36], [10.371, 6.761, 20.64], [5.38, 2.585, 20.84], [7.002, 10.473, 19.436], [8.825, 9.526, 19.135], [0.176, 9.609, 23.254], [0.169, 0.474, 24.729], [8.927, 7.025, 24.374], [0.128, 0.042, 18.775], [7.174, 4.361, 23.271], [0.245, 3.904, 21.167], [3.672, 2.916, 24.79], [0.179, 8.171, 24.788], [0.872, 7.915, 17.048], [4.159, 4.415, 21.062], [0.766, 4.494, 17.322], [4.779, 6.378, 19.128], [0.547, 2.808, 16.23], [3.544, 4.676, 17.196], [2.681, 7.131, 17.276], [4.296, 1.754, 16.809], [5.869, 2.503, 17.476], [3.409, 9.018, 21.07], [7.983, 0.013, 15.142], [4.038, 8.388, 14.329], [3.216, 0.291, 16.031], [0.044, 9.579, 16.93], [7.191, 1.156, 17.724], [8.29, 5.357, 14.77], [1.655, 3.872, 14.974], [3.487, 9.814, 17.734], [5.531, 8.026, 13.135], [6.487, 3.557, 16.221], [4.58, 10.383, 14.862], [3.448, 4.743, 19.026], [2.196, 3.389, 19.4], [2.488, 9.055, 15.456]]}, "structure_after_r2SCAN": {"cell_angstrom": [10.5, 10.5, 30.0], "elements": "Si O O Si O O O O O O O O O O Si O O O O Si O Si O Si O O O Si O O Si O Si Si O O O O O Si O O Si Si Si Si Si O O O O O O Si Si O O O Si Si Si Si O O O O O O Si Si O O O O O Hf O O Hf Hf O O O Hf Hf O Hf O Hf O O Hf O O O O O O O O O O Hf Hf O Hf O Hf Hf Hf O O Hf O O O O O O O O Hf O O O O O O Hf O O Hf O Hf Hf O Hf O Hf Hf Hf O O O Ta O O O Ta O O O Ta O Cs Ta Ta O O Cs O O O O O Ta O O", "tags": "011000001100101101111111010100100110011011101011111001101100001100000110122221121212221222111222221221211121111121112211121121211222111122212122111111111111111111111111", "positions_angstrom": [[5.218, 5.362, 7.97], [1.299, 6.212, 11.539], [8.057, 3.927, 9.271], [4.324, 3.213, 6.081], [1.137, 1.319, 5.897], [6.629, 0.207, 6.099], [0.399, 10.289, 8.051], [4.559, 6.758, 7.411], [2.532, 4.591, 9.768], [2.45, 1.369, 12.659], [2.836, 3.386, 5.439], [2.194, 7.564, 6.627], [0.867, 8.138, 9.861], [7.838, 1.337, 8.217], [1.566, 3.366, 9.281], [9.523, 6.158, 10.042], [4.456, 1.588, 6.21], [9.128, 9.352, 9.82], [6.395, 6.627, 11.53], [9.161, 1.627, 11.97], [5.43, 5.295, 9.545], [4.421, 9.8, 9.449], [3.692, 0.349, 10.438], [6.24, 2.425, 11.814], [0.028, 6.51, 5.478], [9.425, 10.55, 12.27], [10.154, 7.907, 7.632], [0.14, 7.056, 10.848], [5.563, 3.87, 5.205], [4.366, 4.037, 7.504], [1.509, 2.469, 11.984], [4.326, 9.26, 6.258], [7.028, 4.199, 5.907], [9.376, 4.86, 9.071], [9.81, 7.929, 11.941], [3.38, 8.829, 8.623], [7.637, 2.713, 6.115], [3.504, 9.606, 12.724], [5.081, 1.447, 12.365], [1.472, 2.885, 6.176], [3.93, 5.773, 11.639], [7.431, 9.058, 11.808], [6.062, 8.213, 11.769], [0.607, 7.782, 6.309], [2.486, 5.148, 11.312], [0.201, 0.11, 6.43], [8.964, 9.228, 11.448], [5.899, 4.021, 11.905], [-0.035, 2.416, 12.502], [7.7, 2.134, 12.561], [5.287, 8.821, 10.453], [1.792, 2.91, 7.767], [9.182, 0.542, 6.118], [5.429, 5.391, 11.152], [7.855, 2.318, 9.47], [9.522, 5.233, 7.528], [6.455, 2.104, 10.244], [1.637, 2.185, 10.377], [10.381, 8.952, 8.864], [7.81, 1.194, 6.615], [5.103, 0.162, 6.651], [3.623, 8.076, 7.198], [0.079, 3.907, 9.465], [9.071, 1.784, 10.379], [5.194, 0.178, 8.259], [0.514, 9.245, 5.594], [6.644, 5.122, 7.202], [0.252, 3.848, 5.702], [9.777, 5.136, 5.941], [3.718, 0.551, 12.061], [2.149, 3.915, 12.281], [8.309, 4.967, 5.219], [9.907, 7.416, 18.077], [5.071, 9.136, 23.067], [5.072, 6.418, 22.883], [1.574, 7.672, 24.465], [1.573, 6.418, 22.883], [9.35, 3.369, 15.289], [8.557, 8.85, 20.827], [5.069, 2.416, 24.456], [6.65, 4.818, 21.28], [3.319, 1.124, 24.821], [4.979, 4.277, 19.136], [6.82, 10.254, 23.353], [-0.179, 5.009, 23.371], [1.568, 3.892, 23.074], [3.355, 11.036, 19.743], [6.817, 3.564, 24.89], [8.568, 2.417, 24.459], [8.57, 3.895, 23.078], [-0.247, 2.235, 17.705], [4.216, 8.546, 17.82], [1.536, 1.844, 15.661], [6.82, 8.818, 24.887], [1.564, 1.168, 22.87], [8.575, 6.423, 22.889], [8.567, 1.17, 22.87], [1.573, 9.139, 23.067], [-0.152, 9.886, 21.283], [-0.182, 3.563, 24.892], [5.069, 1.166, 22.869], [3.211, 7.09, 14.534], [3.32, 5.006, 23.363], [1.239, 2.813, 20.96], [0.492, 7.359, 15.61], [5.587, 6.471, 20.805], [3.322, 8.82, 24.886], [1.276, 8.44, 20.821], [-0.153, 5.779, 19.177], [2.049, 6.068, 15.825], [9.839, 2.11, 20.422], [3.233, 2.307, 21.194], [5.071, 7.67, 24.466], [5.064, 8.49, 16.112], [1.104, 9.317, 19.064], [4.9, 1.758, 19.464], [6.817, 1.122, 24.826], [3.324, 6.375, 24.838], [1.566, 1.346, 19.571], [8.673, 4.74, 19.256], [1.836, 6.657, 19.791], [3.322, 10.255, 23.349], [6.973, 10.107, 21.301], [6.925, 2.334, 20.721], [6.822, 6.375, 24.843], [7.113, 7.514, 20.474], [8.572, 9.141, 23.075], [5.205, 9.753, 19.126], [8.544, 3.594, 20.796], [5.071, 3.891, 23.072], [-0.171, 6.376, 24.846], [1.567, 2.416, 24.458], [10.026, 7.386, 20.665], [5.029, 3.19, 20.949], [6.674, 11.1, 19.54], [8.498, 10.141, 19.222], [-0.178, 10.257, 23.351], [-0.184, 1.122, 24.826], [8.574, 7.674, 24.471], [-0.19, 0.64, 18.8], [6.82, 5.009, 23.368], [-0.116, 4.519, 21.276], [3.318, 3.564, 24.887], [-0.174, 8.82, 24.885], [0.618, 8.467, 17.119], [3.821, 5.044, 21.156], [0.465, 5.036, 17.36], [4.461, 6.988, 19.226], [0.338, 3.366, 16.228], [3.268, 5.232, 17.321], [2.421, 7.706, 17.381], [4.11, 2.266, 16.761], [5.558, 3.113, 17.57], [3.054, 9.68, 21.156], [7.852, 0.644, 15.318], [3.995, 8.793, 14.423], [3.029, 0.786, 15.986], [-0.21, 10.129, 16.976], [6.915, 1.81, 17.86], [7.994, 5.947, 14.814], [1.507, 4.421, 15.037], [3.19, 10.411, 17.757], [5.542, 8.282, 13.296], [6.229, 4.194, 16.371], [4.442, 10.82, 14.86], [3.129, 5.364, 19.147], [1.792, 4.065, 19.508], [2.37, 9.53, 15.445]]}, "run_times": ["melt and quench of 2 cells with the learned potential PET-MAD, 64 runs (168 atoms): 2,110 to 6,771 s each on 4 vCPUs (AMD EPYC, Intel Xeon).", "r²SCAN relaxation, 128 runs (168 atoms): 144 to 1,174 s each on 16 vCPUs (AMD EPYC, Intel Xeon).", "HSE06 single point, 4 runs (168 atoms): 467 to 1,101 s each on 16 vCPUs (AMD EPYC)."]}